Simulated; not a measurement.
{"title": "On amorphous GaF₃, one Ga atom takes 2 NH₃", "sort": "ligand addition", "process": "A model of a step in thermal atomic layer etching. Materials and reagents are varied systematically, so this pair needn't be a known or workable etch.", "surface": "amorphous GaF₃. The reacting atom is one of the top Ga atoms, chosen for its low coordination. It starts with 5 F as neighbours, of which 1 F is terminal.", "notation": "Each energy is that of its equation's right side less the left, so it's negative where energy is released. What isn't in square brackets is a gas.", "series": [{"series": "On fluorides and fluorinated surfaces, a metal atom takes 2 NH₃", "what_changes": "the surface", "here": "amorphous GaF₃"}, {"series": "On surfaces of GaF₃, a metal atom takes 2 NH₃", "what_changes": "the face or the site", "here": "amorphous GaF₃"}, {"series": "On amorphous GaF₃, one Ga atom takes 2 of a neutral base", "what_changes": "the ligand", "here": "NH₃"}, {"series": "On amorphous GaF₃, one Ga atom takes one NH₃ after another", "what_changes": "their number", "here": 2}], "method": {"slab": "The slab is the lowest of 16 melts that were quenched within about 25 ps by the learned potential PET-MAD with D3(BJ). Both its sides were relaxed in r²SCAN+rVV10 before its lowest atoms were held. For this record DFT relaxed all but the 37 held atoms of the slab's 96 (Ga₂₄F₇₂), in a periodic cell of 11.80 by 11.80 Å at 90° (1.39 nm²) that is 30 Å high.", "dft": "Plane-wave PAW DFT in our DFT code, with a cutoff of 570 eV (around which the plane waves fade out), the Γ point alone, Gaussian smearing of 0.02 eV and a dipole correction. Each gas is one molecule in a box, at the same cutoff. Structures were converged on r²SCAN+rVV10's own forces, to 0.03 eV/Å unless a doubt says otherwise, by our optimiser, in which a learned potential only chooses the next point. Each energy is then a single point with a search for lower electronic states, magnetic ones included. The values in HSE06-D3(BJ), rev-vdW-DF2, RPBE and ωB97M-V are such single points on r²SCAN+rVV10's structures, and not those methods' own minima or saddles. RPBE has no dispersion term, so can put a state that dispersion binds, as it does a large adsorbed molecule, far too high.", "search": "Each changed surface was searched with the potential PET-MAD-S 1.6, learned from r²SCAN without spin, with D3(BJ) added, in 144 to 672 relaxations from random starts, short hot dynamics, ligands placed anew and hops of anions. Only forms in which every ligand is whole and bonded to the reacting atom, and no other metal atom has moved by over 1.6 Å, were counted. Those counts include a deeper search, from new starts and with more moves of anions, for the surface with 2 NH₃ on its Ga atom and the surface without its Ga atom and 3 F. The vacancy was also searched without the limit on moves. Molecules' shapes and spins were searched with the learned potential OrbMol-v2. DFT relaxed the lowest one or few of each, and its own lowest is given. A lower form may exist."}, "known_errors": ["This sort of step hasn't been checked against measurements on surfaces.", "A search with twice the effort and another seed led DFT to a form of one of the changed surfaces over 0.1 eV lower in 11 of 46 repeated cases (by up to 1.33 eV). Those repeats were made without any deeper search. On halides, slabs with 1.5 to 2.1 times the atoms changed 12 cases' energies by 0.076 eV on average (2.1% of their mean size), and by at most 0.22. VASP, on the same structures and where it found the same total moments, changed 26 cases' energies by 0.035 eV on average (1.3% of their mean size), and by at most 0.18. A finer k-mesh changed 24 cases' energies by 0.007 eV on average (0.2% of their mean size), and by at most 0.08.", "With two or more ligands on the atom, one search alone can miss a far lower form. ", "Molecules and crystals passed our check of the changes between like cases, against measured or tabulated enthalpies, which include the vibrations that these energies lack. r²SCAN+rVV10's mean errors, with their shares of the enthalpies' mean size, were 0.17 eV (5%) for 19 sublimations of halides, 0.10 eV (9%) for 13 gaseous dimers and adducts, 0.31 eV (33%) for 9 gas reactions that each exchange two to four F for Cl (half of it from InF₃ alone) and 0.33 eV (35%) for 4 reactions that form gaseous acetylacetonates. In the first two groups its values mostly lie above the enthalpies. On r²SCAN+rVV10's structures the four shares were 4, 8, 50 and 52% in HSE06-D3(BJ); 11, 10, 39 and 46% in rev-vdW-DF2; 43, 42, 41 and 53% in RPBE; 4, 5, 35 and 24% in ωB97M-V.", "Energies are electronic ones, extrapolated to no smearing, with no zero-point, thermal or entropy terms and no spin–orbit coupling. They hold for this slab and coverage, and the slab's size wasn't varied for this case.", "These are differences between minima. No barrier was calculated, nor any decomposition of the ligands, and each gas is the one written molecule, though some would condense or form larger ones."], "doubts": ["An amorphous surface has many unlike sites, and this is one site of one small model."], "values": [{"quantity": "energy to take up the last ligand", "definition": "[the surface with 1 NH₃ on its Ga atom] + NH₃ → [the surface with 2 NH₃ on its Ga atom]", "eV": {"r²SCAN+rVV10": -1.91, "HSE06-D3(BJ)": -1.63, "rev-vdW-DF2": -1.68, "RPBE": -0.9, "ωB97M-V": -1.82}, "agreement": "The 4 methods with dispersion agree on the sign, and span 0.28 eV, or 15% of r²SCAN+rVV10's value. RPBE, without dispersion, has the same sign as r²SCAN+rVV10."}, {"quantity": "energy for the atom to leave with its ligands", "definition": "[the surface with 2 NH₃ on its Ga atom] → [the surface without its Ga atom and 3 F] + GaF₃(NH₃)₂", "eV": {"r²SCAN+rVV10": 3.96, "HSE06-D3(BJ)": 3.39, "rev-vdW-DF2": 3.2, "RPBE": 1.4, "ωB97M-V": 3.78}, "agreement": "The 4 methods with dispersion agree on the sign, and span 0.76 eV, or 19% of r²SCAN+rVV10's value. RPBE, without dispersion, has the same sign as r²SCAN+rVV10."}, {"quantity": "energy for the atom to leave as its plain halide", "definition": "[the starting surface] → [the surface without its Ga atom and 3 F] + GaF₃", "eV": {"r²SCAN+rVV10": 3.1, "HSE06-D3(BJ)": 2.78, "rev-vdW-DF2": 2.46, "RPBE": 1.69, "ωB97M-V": 2.98}, "agreement": "The 4 methods with dispersion agree on the sign, and span 0.64 eV, or 21% of r²SCAN+rVV10's value. RPBE, without dispersion, has the same sign as r²SCAN+rVV10."}, {"quantity": "energy of the whole removal from this site", "definition": "[the starting surface] + 2 NH₃ → [the surface without its Ga atom and 3 F] + GaF₃(NH₃)₂", "eV": {"r²SCAN+rVV10": 0.36, "HSE06-D3(BJ)": 0.21, "rev-vdW-DF2": 0.03, "RPBE": -0.24, "ωB97M-V": 0.37}, "agreement": "The 4 methods with dispersion agree on the sign, and span 0.34 eV, or 94% of r²SCAN+rVV10's value. RPBE, without dispersion, has the opposite sign to r²SCAN+rVV10."}, {"quantity": "energy of the vacancy's healing", "definition": "[the surface without its Ga atom and 3 F] → [the surface without its Ga atom and 3 F, with its other metal atoms free to change sites]", "eV": {"HSE06-D3(BJ)": 0.04, "rev-vdW-DF2": -0.03, "RPBE": 0.35}}], "notes": ["The energies of leaving and removal are to the vacancy at the atom's own site. Adding the energy of healing gives them once its neighbours have moved."], "states": {"about": "All of these are r²SCAN+rVV10's, unless a key names another method. An atom's number is its place in the cell, and a bonded neighbour is any atom within about 1.3 times the sum of the covalent radii. A slab's gap and edges are those of the whole thin slab at its k-points, surface states and underside included, so they aren't the material's own. Where a molecule has no bound empty level, its LUMO is a state of its box. The dipole is the whole cell's, and is positive where its positive end is on top. Numbers differ from state to state. Positions are those of the reacting atom, its ligands and their bonded neighbours, or of the atoms around a vacancy, with the vacuum along +z.", "each": [{"state": "the starting surface", "formula": "Ga₂₄F₇₂", "bonded_neighbours_Å": {"Ga78": "F61 1.71, F7 1.83, F3 1.85, F26 1.97, F21 2.09"}, "bonds_that_tie_it_to_the_surface_Å": {"Ga78": [1.83, 1.85, 1.97, 2.09]}, "bader_charges_e": {"Ga78": 2.18}, "gap_eV": {"r²SCAN+rVV10": 4.3, "HSE06-D3(BJ)": 5.83}, "band_edges_from_the_vacuum_eV": {"r²SCAN+rVV10": {"highest_filled": -9.67, "lowest_empty": -5.37}, "HSE06-D3(BJ)": {"highest_filled": -10.86, "lowest_empty": -5.03}}, "dipole_e_Å": -0.21, "positions_Å": "F3 10.85 13.20 14.42; F7 8.50 12.63 12.60; F21 9.53 10.95 14.22; F26 8.63 14.87 13.99; F61 8.07 12.76 15.72; Ga78 9.02 12.97 14.32"}, {"state": "the surface with 1 NH₃ on its Ga atom", "formula": "Ga₂₄NH₃F₇₂", "other_starts_relaxed_by_dft_lie_higher_by_eV": [0.26, 0.26, 0.27], "bonded_neighbours_Å": {"Ga78": "F61 1.73, F7 1.92, F26 1.93, F3 1.93, N97 1.99"}, "bonds_that_tie_it_to_the_surface_Å": {"Ga78": [1.92, 1.93, 1.93]}, "ligands'_bonds_to_metal_atoms_Å": ["NH₃: N97–Ga78 1.99"], "rise_from_its_starting_place_Å": 0.18, "bader_charges_e": {"Ga78": 2.11, "N97": -1.18, "sum over the ligands": 0.21}, "gap_eV": {"r²SCAN+rVV10": 4.59, "HSE06-D3(BJ)": 6.11}}, {"state": "the surface with 2 NH₃ on its Ga atom", "formula": "Ga₂₄N₂H₆F₇₂", "other_starts_relaxed_by_dft_lie_higher_by_eV": [0.16, 0.53, 0.54], "bonded_neighbours_Å": {"Ga78": "F7 1.89, F26 1.91, F3 1.95, N97 1.97, N101 1.99"}, "bonds_that_tie_it_to_the_surface_Å": {"Ga78": [1.89, 1.91, 1.95]}, "ligands'_bonds_to_metal_atoms_Å": ["NH₃: N97–Ga78 1.97", "NH₃: N101–Ga78 1.99"], "rise_from_its_starting_place_Å": -0.25, "bader_charges_e": {"Ga78": 2.05, "N97": -1.2, "N101": -1.19, "sum over the ligands": 0.43}, "gap_eV": {"r²SCAN+rVV10": 4.88, "HSE06-D3(BJ)": 6.43}, "band_edges_from_the_vacuum_eV": {"r²SCAN+rVV10": {"highest_filled": -8.56, "lowest_empty": -3.67}, "HSE06-D3(BJ)": {"highest_filled": -9.74, "lowest_empty": -3.3}}, "dipole_e_Å": 1.03, "positions_Å": "F3 11.04 12.65 14.30; F7 8.63 13.02 12.75; F26 8.36 15.40 13.95; Ga78 9.61 13.95 14.07; N97 10.89 15.23 14.84; H98 10.49 16.19 14.87; H99 11.76 15.33 14.32; H100 11.18 14.95 15.78; N101 8.58 12.92 15.41; H102 8.85 13.00 16.39; H103 8.73 11.94 15.11; H104 7.59 13.13 15.34"}, {"state": "NH₃", "formula": "NH₃", "bader_charges_e": {"N1": -1.05}}, {"state": "the surface without its Ga atom and 3 F", "formula": "Ga₂₃F₆₉", "other_starts_relaxed_by_dft_lie_higher_by_eV": [0.23, 0.3, 0.41, 0.44], "bonded_neighbours_Å": {"F7": "Ga89 1.86, Ga78 1.90", "Ga89": "F20 1.72, F7 1.86, F27 1.88, F69 1.89, F19 1.99", "F20": "Ga89 1.72", "Ga85": "F19 1.84, F14 1.89, F2 1.89, F27 1.91, F42 1.91, F36 1.92", "F58": "Ga88 1.86, Ga91 2.01", "Ga88": "F58 1.86, F56 1.89, F51 1.90, F52 1.90, F45 1.91, F43 1.96", "Ga92": "F10 1.86, F34 1.87, F14 1.88, F21 1.88, F68 1.89, F35 1.91", "Ga91": "F3 1.72, F35 1.82, F56 1.90, F9 1.92, F58 2.01"}, "gap_eV": {"r²SCAN+rVV10": 4.92, "HSE06-D3(BJ)": 6.46}, "dipole_e_Å": 0.08, "positions_Å": "F7 -3.28 12.75 12.70; F20 -2.81 10.22 14.37; F58 -3.28 16.38 13.69; Ga85 0.28 12.53 12.82; Ga88 -4.76 16.15 12.58; Ga89 -2.33 11.18 13.03; Ga91 -2.24 17.69 12.59; Ga92 -0.26 15.35 10.89"}, {"state": "GaF₃(NH₃)₂", "formula": "GaN₂H₆F₃", "bonded_neighbours_Å": {"Ga1": "F3 1.79, F4 1.79, F2 1.79, N5 2.10, N9 2.10"}, "bader_charges_e": {"Ga1": 2.06, "F2": -0.78, "F3": -0.78, "F4": -0.78, "N5": -1.11, "N9": -1.11}, "homo_lumo_gap_eV": {"r²SCAN+rVV10": 7.09, "HSE06-D3(BJ)": 7.89}, "positions_Å": "Ga1 7.95 8.64 8.62; F2 7.84 7.42 7.31; F3 6.47 9.16 9.49; F4 9.53 9.34 9.06; N5 7.66 10.17 7.22; H6 8.46 10.79 7.22; H7 6.83 10.70 7.45; H8 7.56 9.77 6.29; N9 8.23 7.10 10.02; H10 7.48 7.12 10.71; H11 9.12 7.23 10.49; H12 8.23 6.21 9.55"}, {"state": "GaF₃", "formula": "GaF₃", "bonded_neighbours_Å": {"Ga1": "F4 1.72, F2 1.72, F3 1.72"}, "bader_charges_e": {"Ga1": 2.07, "F4": -0.69}}, {"state": "the surface without its Ga atom and 3 F, with its other metal atoms free to change sites", "formula": "Ga₂₃F₆₉", "other_starts_relaxed_by_dft_lie_higher_by_eV": [0.0, 0.36, 0.37, 0.51], "bonded_neighbours_Å": {"F3": "Ga85 1.89, Ga89 1.92", "F7": "Ga89 1.87, Ga78 1.89", "Ga89": "F20 1.72, F7 1.87, F36 1.90, F3 1.92, F69 1.92", "F20": "Ga89 1.72", "F58": "Ga88 1.88, Ga91 1.97", "Ga88": "F58 1.88, F51 1.88, F56 1.90, F45 1.91, F52 1.92, F43 1.93", "Ga79": "F36 1.85, F32 1.90, F48 1.90, F33 1.91, F19 1.94, F27 2.00", "Ga92": "F34 1.86, F10 1.87, F21 1.87, F14 1.88, F68 1.88, F35 1.92"}, "gap_eV": {"r²SCAN+rVV10": 4.79, "HSE06-D3(BJ)": 6.33}, "dipole_e_Å": 0.28}]}, "run_times": ["r²SCAN+rVV10 relaxation in our DFT code, with the learned potential PET-MAD choosing the steps, 19 runs (92 to 104 atoms): 38 to 312 s each on 16 vCPUs (AMD EPYC, AMD EPYC 9755, Intel Xeon).", "r²SCAN+rVV10 single point in our DFT code, with a search for lower electronic states, 19 runs (92 to 104 atoms): 47 to 185 s each on 16 vCPUs (AMD EPYC, Intel Xeon, Intel Xeon 6975P-C).", "search for low forms with the learned potential PET-MAD and D3(BJ), 8 runs (92 to 104 atoms): 1,614 to 5,409 s each on 16 vCPUs (AMD EPYC, Intel Xeon).", "rev-vdW-DF2 single point in our DFT code, with a search for lower electronic states, 5 runs (92 to 104 atoms): 33 to 119 s each on 16 vCPUs (AMD EPYC, Intel Xeon, Intel Xeon Platinum 8259CL).", "RPBE single point in our DFT code, with a search for lower electronic states, 5 runs (92 to 104 atoms): 34 to 85 s each on 16 vCPUs (AMD EPYC, Intel Xeon).", "HSE06-D3(BJ) single point in our DFT code, with a search for lower electronic states, 5 runs (92 to 104 atoms): 14 to 22 s each on one H100.", "ωB97M-V single point in our DFT code, with a search for lower electronic states, 5 runs (92 to 104 atoms): 26 to 38 s each on one H100.", "search for a molecule's low forms with the learned potential OrbMol-v2, 3 runs (4 to 12 atoms): 16 to 38 s each on 8 vCPUs (AMD EPYC).", "r²SCAN+rVV10 relaxation of a molecule in our DFT code, with the learned potential OrbMol-v2 choosing the steps, 3 runs (4 to 12 atoms): 15 to 21 s each on 16 vCPUs (AMD EPYC).", "r²SCAN+rVV10 single point of a molecule in our DFT code, with a search for lower electronic states, 3 runs (4 to 12 atoms): 29 to 103 s each on 8 vCPUs (AMD EPYC, Intel Xeon).", "rev-vdW-DF2 single point of a molecule in our DFT code, with a search for lower electronic states, 3 runs (4 to 12 atoms): 20 to 109 s each on 8 vCPUs (AMD EPYC, Intel Xeon).", "RPBE single point of a molecule in our DFT code, with a search for lower electronic states, 3 runs (4 to 12 atoms): 10 to 40 s each on 8 vCPUs (AMD EPYC, Intel Xeon).", "HSE06-D3(BJ) single point of a molecule in our DFT code, with a search for lower electronic states, 2 runs (4 atoms): 23 s each on 8 vCPUs (AMD EPYC).", "ωB97M-V single point of a molecule in our DFT code, with a search for lower electronic states, 2 runs (4 atoms): 61 to 68 s each on 8 vCPUs (AMD EPYC).", "HSE06-D3(BJ) single point of a molecule in our DFT code, with a search for lower electronic states (12 atoms): 31 s on 16 vCPUs (AMD EPYC).", "ωB97M-V single point of a molecule in our DFT code, with a search for lower electronic states (12 atoms): 71 s on 16 vCPUs (AMD EPYC)."]}